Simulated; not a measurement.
{"film": "amorphous In–Zn oxide (In:Zn = 2:1)", "defect": "one H in an oxygen vacancy", "method": "Plane-wave PAW DFT in VASP 6.6.1, with the potentials In_d, Ga_d_GW, Zn, O and H, at 450 eV, in a periodic amorphous cell of about 72 metal atoms, made self-consistent at the one k-point (¼, ¼, ¼). Each run begins with a rough one in PBEsol, which in a charged cell gives a BRMIX warning, as it starts from neutral atoms. Every run is a single point at a structure that r²SCAN relaxed in our DFT code, in a cell that a learned potential had quenched. A defect's structure is a minimum from a search about one site. It needn't be the lowest there, nor its charge the stable one. The cell has one defect for about 100 O, and a uniform background cancels any charge. Its O are matched to the perfect film's by the least movement, which also names any vacant site, and a distance from the defect is from the nearest of that site and its H. r²SCAN and LAK are meta-GGAs, and HSE06 is a screened hybrid. A shift is a core electron's binding energy, as XPS sees it, less its element's mean in the perfect cell. An initial-state shift has no hole, and is that of the depth of r²SCAN's 1s level, for the metals too. A shift with the hole comes from the cost in total energy of taking an electron from one atom's O 1s, In 3d, Ga 2p or Zn 2p shell and out of the cell, while the valence electrons relax, without spin, and the atoms and the other core electrons are held. That cost less the 1s level's depth is set against its mean over eight O, or two atoms of that metal, drawn at random from the perfect cell, and the difference is added to the initial-state shift. A defect's cell is aligned with the perfect one on the levels of the half of the atoms that lie furthest from the defect. The atoms described are any hydroxyl's O, the nearest metal to any H on metal and, where electrons are trapped, the nearby metal or pair of metals whose spheres gain most s electrons in r²SCAN. Beside an H, those must also match the metals that hold the electrons in our DFT code. If that leaves no O or no metal, the most changed one is added, which is that within 4 Å whose 1s level the defect moves most, up or down. In, Ga and Zn count as bonded to O within 2.65, 2.35 and 2.5 Å, and to H within 2.45, 2.2 and 2.25, and H to O within 1.3.", "film's_making": "The film is modelled by 8 cubic, periodic and stoichiometric cells of 168 atoms, with no surface and no hydrogen of their own. A learned potential cooled each from a melt, at 30 K/ps from 1,900 to 700 K, at no pressure. Most compositions were cooled more slowly, but those like this one then tend to crystallise. r²SCAN relaxed the cells to zero pressure, though a cube keeps a shear stress of about 1 GPa, and aged them: it put a vacancy (neutral, and +2) or a proton at each O, or a hydride beside each metal atom, relaxed, undid that and relaxed again, and kept any form that was over 0.04 eV lower with no O–O or metal–metal bond. A wider search can still find lower ones. A sputtered or ALD film isn't made so, and its structure may differ.", "known_errors": "An initial-state shift can have the wrong sign beside a defect: in our first 450 or so defects, r²SCAN's hole added 0.4 to 1.0 eV at a hydroxyl, and took 0.3 to 1.0 eV from a metal with trapped electrons, 0.2 ± 0.1 from a hydride's metal and 0.1 ± 0.2 from an O beside a vacancy. Beside a charged defect that was alone, with no free carriers, the shifts would be roughly 0.2 eV higher for each positive charge and lower for each negative one, which can be 100% of them, and that isn't added. The few drawn atoms leave the zero of the shifts with a hole unsure by about 0.04 eV, or 8% of a shift of 0.5 eV. In five defects' cells, a cutoff of 600 eV or four k-points moved r²SCAN's shifts by at most 0.01 eV, or 2% of their mean size. Between gases, such shifts were within about 5% of those of PySCF with all electrons, though each metal had only two or three gases. No larger cell was tried, and no second code has repeated a film.", "lab_check": "Against hydroxyls' measured O 1s shifts in eight crystalline hydroxides and oxyhydroxides, r²SCAN's were 14% (0.16 eV) off on average, mostly too small, which passes our bar of 25%. LAK's and HSE06's were 12% off. In amorphous InGaZnO₄, ZnGa₂O₄ and ZnAl₂O₄, seven separations of O 1s from a metal's line, less the same in that metal's own oxide, were 92% (0.23 eV) off in r²SCAN, which misses that bar, though the sources themselves scatter by 0.1 to 0.3 eV. The shifts of metal–metal bonds in GaSe and InSe had the right sign and were 33% too small, but are too few for a test. No shift at a vacancy or a hydride was checked.", "series": "XPS shifts: single H atoms in oxygen vacancies in amorphous In–Zn oxide (In:Zn = 2:1)", "cell": {"name": "cell 2, site 156", "atoms_with_no_defect": "In48 Zn24 O96", "side_Å": 13.0, "film's_density_g/cm³": 6.48}, "charge": "−1", "hydrogen_is": "H on metal", "metals_about_the_vacant_site_in_the_perfect_film": "In3Zn", "atoms_within_4_Å_of_the_defect_or_described_below,_by_their_numbers_in_this_cell,_xyz_in_Å": "the vacant site: 2.26 -2.06 2.19; H 167: 0.00 0.00 0.00; Zn 48: -1.21 1.24 -0.15; Zn 69: 1.16 -2.95 1.14; In 14: 3.72 -2.03 1.07; In 43: 0.89 -1.02 -1.33; In 3: 2.83 -2.90 4.19; O 143: -1.31 -1.21 -1.69; O 126: 1.69 0.56 1.73; In 9: -0.19 0.00 2.52; O 123: -0.33 -2.00 1.84; O 115: 0.11 2.54 -0.65; O 97: 4.65 -3.17 2.90; O 153: 3.52 -0.89 4.34; In 31: 1.92 2.04 0.24; O 134: -1.41 1.65 1.82; O 151: 1.87 0.86 -2.04; Zn 66: 2.35 0.50 3.63; O 84: 0.75 -2.57 4.80; O 138: 4.95 -0.36 1.83; O 107: 2.95 -1.46 -0.97; O 94: 0.91 -4.87 1.02; O 104: -2.86 1.32 -1.11; O 150: 0.62 -3.16 -0.97; Zn 50: 0.46 2.15 -2.65; O 154: 2.26 -4.91 4.44; In 37: 5.59 -1.42 3.54; O 74: 0.61 0.33 4.40; In 33: -3.38 -0.75 -1.24; O 149: -3.68 -0.69 0.91; O 72: 0.89 -1.32 -3.52; O 162: -1.14 1.33 -3.44; In 11: -1.31 -2.78 3.49; Zn 51: -3.12 0.56 2.33; In 44: -1.39 -3.34 -1.57; O 78: 5.81 -2.31 0.43; In 0: 1.59 -5.96 2.73", "about_this_form": ["A wider search in r²SCAN has since found a lower form at this site and charge.", "In r²SCAN this form's highest filled level lies over the conduction edge or within 0.3 eV of it, so in a larger cell the band may take its electrons.", "Its H is bonded as at charge +1, and metals nearby trap the two further electrons. Except in Ga-rich films with no In, such forms nearly always lie over their site's form at +1 in HSE06, even with the Fermi level at the conduction edge."], "atoms": [{"line": "O 1s of atom 126", "is": "the most changed O within 4 Å", "neighbours_(and_how_many_O_each_metal_has)": "Zn at 2.01 Å (4 O), In at 2.11 Å (5 O), In at 2.11 Å (6 O)", "from_the_defect_Å": 2.48, "in_the_perfect_film": "Zn at 2.09 Å (4 O), In at 2.15 Å (6 O), In at 2.17 Å (5 O), In at 2.21 Å (6 O)", "moved_from_there_Å": 1.69, "initial-state_shift_in_r²SCAN_eV": -0.7, "of_which_the_change_from_the_perfect_film_eV": -0.73, "shift_with_the_hole_eV": {"r²SCAN": -0.81, "LAK": -0.82, "HSE06": -0.87}}, {"line": "Zn 2p of atom 48", "is": "the nearest metal to an H on metal", "neighbours": "O at 1.91, 1.92 and 2.02 Å; H at 1.74 Å; nearest metal In at 3.12 Å", "from_the_defect_Å": 1.74, "in_the_perfect_film": "O at 1.91, 1.92, 2.05 and 2.09 Å; nearest metal In at 3.01 Å", "moved_from_there_Å": 0.12, "initial-state_shift_in_r²SCAN_eV": 0.54, "of_which_the_change_from_the_perfect_film_eV": 0.46, "shift_with_the_hole_eV": {"r²SCAN": 0.26, "LAK": 0.25, "HSE06": 0.27}}, {"line": "In 3d of atom 14", "is": "a metal with a share of the trapped electrons", "neighbours": "O at 2.21, 2.22, 2.25 and 2.36 Å; nearest metal Zn at 2.72 Å", "from_the_defect_Å": 1.84, "in_the_perfect_film": "O at 2.10, 2.11, 2.13, 2.19 and 2.28 Å; nearest metal In at 3.09 Å", "moved_from_there_Å": 0.28, "s_electrons_gained_in_r²SCAN": 0.15, "initial-state_shift_in_r²SCAN_eV": 0.42, "of_which_the_change_from_the_perfect_film_eV": 0.13, "shift_with_the_hole_eV": {"r²SCAN": -0.2, "LAK": -0.21, "HSE06": -0.26}}, {"line": "Zn 2p of atom 69", "is": "a metal with a share of the trapped electrons", "neighbours": "O at 1.90, 1.94 and 2.19 Å; nearest metal In at 2.72 Å", "from_the_defect_Å": 1.76, "in_the_perfect_film": "O at 1.90, 1.91, 1.99 and 2.08 Å; nearest metal In at 3.16 Å", "moved_from_there_Å": 0.37, "s_electrons_gained_in_r²SCAN": 0.05, "initial-state_shift_in_r²SCAN_eV": 0.7, "of_which_the_change_from_the_perfect_film_eV": 0.85, "shift_with_the_hole_eV": {"r²SCAN": -0.01, "LAK": -0.07, "HSE06": -0.04}}], "other_atoms_within_4_Å": {"columns": "the atom (and its neighbours), its distance from the defect in Å, its initial-state shift in r²SCAN, and the change in that from the perfect film, in eV", "rows": ["In 43 (5 O and 1 H, was 6 O) 1.90 0.35 0.29", "In 3 (5 O, was 6 O) 2.24 -0.03 0.15", "O 143 (In4) 2.46 0.04 -0.11", "In 9 (5 O) 2.53 -0.38 -0.28", "O 123 (In2Zn) 2.61 -0.25 0.10", "O 115 (InZn3) 2.62 -0.08 0.38", "O 97 (In3Zn) 2.73 -0.10 0.03", "O 153 (In3Zn) 2.75 0.00 0.06", "In 31 (6 O) 2.81 -0.01 0.02", "O 134 (In2Zn2) 2.83 0.51 0.18", "O 151 (In4Zn, was In3Zn) 2.90 0.19 0.06", "Zn 66 (4 O) 2.94 -0.61 -0.47", "O 84 (In3Zn) 3.05 -0.13 0.25", "O 138 (In4) 3.21 -0.07 0.12", "O 107 (In3Zn) 3.29 0.23 -0.04", "O 94 (In3Zn) 3.33 0.07 0.12", "O 104 (InZn3) 3.34 0.26 0.02", "O 150 (In3Zn) 3.36 0.30 0.10", "Zn 50 (5 O) 3.44 0.03 0.25", "O 154 (In4) 3.63 0.12 -0.12", "In 37 (5 O) 3.65 -0.07 0.04", "O 74 (InZn2) 3.65 -0.86 -0.29", "In 33 (6 O) 3.68 0.00 0.04", "O 149 (In2Zn2) 3.85 0.11 0.03", "O 72 (In3Zn) 3.86 0.43 0.09", "O 162 (In2Zn2) 3.86 0.01 0.06", "In 11 (6 O) 3.87 -0.29 0.15", "Zn 51 (4 O) 3.94 0.40 0.07", "In 44 (5 O) 3.94 0.49 0.00", "O 78 (In2Zn2) 3.97 -0.08 -0.14", "In 0 (5 O) 3.99 -0.16 0.09"]}, "initial-state_shifts_in_r²SCAN_of_the_cell's_95_O": {"mean_change_from_the_perfect_film_of_the_20_within_4_Å_eV": 0.01, "greatest_eV": {"here": 0.84, "at_the_same_sites_in_the_perfect_film": 0.72}, "number_over_+0.8_eV": {"here": 1, "at_the_same_sites_in_the_perfect_film": 0}}, "rough_addition_to_the_shifts_beside_the_defect_if_it_were_alone,_with_no_background_or_free_carriers,_as_a_point_charge_in_the_film's_calculated_static_permittivity_eV": -0.18, "mean_seconds_for_one_hole_on_16_vCPUs,_with_the_last_two_starting_from_r²SCAN's_orbitals": {"the start in PBEsol": 247, "r²SCAN": 442, "LAK": 517, "HSE06": 2316}, "run_times": ["r²SCAN ground state, with core levels and field gradients, in VASP, 2 runs (168 atoms): 480 to 731 s each on 16 vCPUs (AMD EPYC).", "single points with a core hole in r²SCAN, then LAK, then HSE06, in VASP, 4 runs (168 atoms): 2,924 to 4,165 s each on 16 vCPUs (AMD EPYC, Intel Xeon).", "LAK ground state, with core levels and field gradients, in VASP (168 atoms): 827 s on 16 vCPUs (AMD EPYC).", "HSE06 ground state, with core levels and field gradients, in VASP (168 atoms): 2,697 s on 16 vCPUs (AMD EPYC)."]}